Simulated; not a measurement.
{"formula": "C14H5AsO5S2W", "space_group": "P-1", "property": "Bader charges", "method": {"name": "r²SCAN+rVV10, with Bader's analysis of the density", "program": "our DFT code", "known_error": "In our tests on over 100 crystals, our DFT code's and VASP's mean charges of an element differed by 0.01 e in the median, and by about 0.3 e at most, in perchlorates, where our DFT code's match a calculation with all the electrons."}, "notes": ["Sites are numbered by element in the order of the structure's list, and are given only where an element's atoms differ by 0.05 e or more.", "A Bader charge is not an oxidation state: in a salt it's usually smaller, and in an alloy it also counts how the atoms share the space.", "Our own script averages the atoms' charges, and gives any maximum of the density on a bond between two like atoms of a non-metal or metalloid to those atoms.", "The values leave out spin–orbit coupling."], "caution": "The crystal's structure or ground state is in some doubt; see the notes after the results.", "values": {"mean_charges_e": {"W": 1.53, "H": 0.1, "C": 0.19, "As": 0.69, "O": -1.19, "S": 0.28}, "charges_of_unlike_sites_e": {"H1": 0.13, "H2": 0.1, "H3": 0.06, "H4": 0.12, "H5": 0.1, "C1": -0.25, "C2": 0.87, "C3": 0.01, "C4": -0.6, "C5": 0.87, "C6": 0.82, "C7": 0.02, "C8": 0.87, "C9": -0.01, "C10": -0.6, "C11": 0.03, "C12": -0.26, "C13": 0.03, "C14": 0.87}, "mean_basin_volumes_Å3": {"W": 14.0, "H": 6.5, "C": 11.3, "As": 21.5, "O": 19.8, "S": 25.0}}, "structure": {"cell": {"a": 7.27, "b": 9.986, "c": 11.288, "alpha": 92.9, "beta": 107.33, "gamma": 99.73}, "sites": [["W", "2i", 0.2056, 0.1993, 0.2799], ["H", "2i", 0.001, 0.2738, 0.6443], ["H", "2i", 0.1991, 0.5245, 0.7063], ["H", "2i", 0.3749, 0.6979, 0.9065], ["H", "2i", 0.4085, 0.109, 0.655], ["H", "2i", 0.4648, 0.126, 0.8961], ["C", "2i", 0.0655, 0.3263, 0.7373], ["C", "2i", 0.0918, 0.8658, 0.7773], ["C", "2i", 0.1678, 0.4559, 0.7718], ["C", "2i", 0.1685, 0.3826, 0.9672], ["C", "2i", 0.1654, 0.3327, 0.4092], ["C", "2i", 0.2269, 0.0487, 0.3879], ["C", "2i", 0.2298, 0.4933, 0.9043], ["C", "2i", 0.2333, 0.0824, 0.1352], ["C", "2i", 0.334, 0.6215, 0.9638], ["C", "2i", 0.3449, 0.5699, 0.1789], ["C", "2i", 0.3867, 0.6588, 0.0919], ["C", "2i", 0.4807, 0.1974, 0.722], ["C", "2i", 0.4889, 0.7915, 0.1533], ["C", "2i", 0.504, 0.2589, 0.3511], ["As", "2i", 0.2029, 0.3942, 0.1359], ["O", "2i", 0.1363, 0.409, 0.4776], ["O", "2i", 0.2409, 0.9602, 0.4503], ["O", "2i", 0.2481, 0.0216, 0.0506], ["O", "2i", 0.258, 0.9037, 0.8008], ["O", "2i", 0.3286, 0.711, 0.6069], ["S", "2i", 0.0393, 0.2418, 0.8627], ["S", "2i", 0.4278, 0.6522, 0.328]], "relaxed_in": "r²SCAN+rVV10", "starting_structure": "a measured one from the Crystallography Open Database"}, "ground_state": {"method": "r²SCAN+rVV10", "program": "our DFT code", "energy_above_hull_meV_per_atom": 408, "magnetic_order": "none"}, "notes_on_the_results": {"notes": ["The basins leave out 2% of the cell, where the density is under 0.001 electrons per bohr³.", "The remaining notes are on the crystal's structure and ground state.", "In our tests on crystals of molecules, so narrow a gap in r²SCAN+rVV10 was typically 25 to 40% narrower than HSE06's."]}, "run_times": {"this_property": ["Our DFT code, r²SCAN+rVV10 single point with Bader charges (56 atoms, 60 k-points): 54 s on 16 vCPUs (Intel Xeon)."]}}